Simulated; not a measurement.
{"formula": "Sr3Pa2PuP6", "space_group": "C2/m", "property": "band gap", "method": {"name": "HSE06, without phonons or spin–orbit coupling", "program": "dft", "known_error": "In our tests HSE06 closed several narrow gaps, of up to 0.3 eV, and an optical one of 0.75 eV. A zero can also be false where the real crystal has a lower symmetry."}, "notes": ["The run keeps the crystal's symmetry, so it could miss a gap that needs orbitals or charges to order.", "The remaining notes are on the crystal's structure and ground state.", "Few compounds of Pa have been made, so a missing competing phase is likelier than usual.", "A partly filled 5f shell has several states in r²SCAN, and a calculation can end in one that is up to 0.1 eV per atom above the lowest, with another gap and another ranking of the magnetic orders. In our tests, r²SCAN's volumes for metals with moments on plutonium ran from 6% too small to 10% too large.", "The ground state's moments on plutonium are the spins alone, without the orbital moments that spin–orbit coupling brings. The real moments on plutonium, and their order, may be quite different, and in many such metals they vanish.", "DFT can miss strong correlation in the 5f bands of protactinium and plutonium, so the real states at the Fermi level may be quite different.", "r²SCAN+rVV10 can give a metal moments that are too large, or that the real one lacks, and can choose the wrong order."], "values": {"band_gap_eV": 0.0}, "structure": {"cell": {"a": 7.176, "b": 12.435, "c": 7.311, "beta": 109.13}, "sites": [["Sr", "2a", 0, 0, 0], ["Sr", "4g", 0, 0.3355, 0], ["Pa", "4h", 0, 0.167, 0.5], ["Pu", "2d", 0, 0.5, 0.5], ["P", "4i", 0.2282, 0, 0.7169], ["P", "8j", 0.244, 0.3282, 0.717]], "relaxed_in": "r²SCAN+rVV10", "starting_structure": "a calculated one from the Alexandria database"}, "ground_state": {"method": "r²SCAN+rVV10", "program": "dft", "energy_above_hull_meV_per_atom": 17, "band_gap_eV": 0.0, "band_gap_with_spin_orbit_eV": 0.0, "magnetic_order": "ferromagnetic"}, "notes_on_the_results": {"notes": ["Neither spin has a gap at the Fermi level in HSE06."]}, "run_times": {"this_property": ["HSE06 single point with band energies (12 atoms, 4×4×4 k-mesh, bands at 5 k-points, spin-polarised): 17 min on 16 vCPUs (Intel Xeon).", "HSE06 single point with band energies (12 atoms, 4×4×4 k-mesh, bands at 5 k-points, spin-polarised): 8.0 min on 32 vCPUs (Intel Xeon).", "PBEsol+U single point, 3 runs (12 atoms, 8 k-points, spin-polarised): 31 s to 2.6 min each on 4 vCPUs (Intel Xeon), summing to 3.7 min.", "PBEsol+U search for the lowest filling of the orbitals (12 atoms, 8 k-points, spin-polarised, light settings): 39 s on 4 vCPUs (Intel Xeon).", "Together these used 9.2 vCPU-hours."]}}